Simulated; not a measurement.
{"formula": "Sr2ZnSn3", "space_group": "Cm", "property": "optical response and colour of a metal", "method": {"name": "r²SCAN", "program": "dft", "known_error": "In our tests on 21 metals, its reflectance near 633 nm missed the measured one by 4 percentage points in the median, but by 19 to 28 in copper, TiN and AuAl₂, and in an earlier test by 38 in VN."}, "notes": ["The spectrum is that of independent particles, without local fields or spin–orbit coupling. The free electrons' damping isn't calculated, but taken as 0.1 eV. The transitions between bands are smeared by 0.1 eV, and their lifetimes, which would smooth peaks and dips, are left out.", "A reflectance is a flat surface's at normal incidence, and the colour is that of its mirror reflection in daylight. They and ε are means over polarisations. The film is free-standing and has that mean ε, and the sunlight is AM1.5G. The sphere is far smaller than the wavelength, and a value for a range is a mean over photon energy.", "The lowest plasmon is taken as the first energy at which ε₁ rises through zero with an ε₂ under 2, or under 5 if that zero is sharp. The strongest peak of energy loss can lie far higher. Over 8 eV ε₁ often grazes zero, so the plasmon can be many eV wide, and another zero could have counted. Its energy hasn't been tested against measurement."], "caution": "The crystal's structure or ground state is in some doubt; see the notes after the results.", "structure": {"cell": {"a": 12.696, "b": 4.645, "c": 8.009, "beta": 129.12}, "sites": [["Sr", "2a", 0, 0, 0], ["Sr", "2a", 0.4886, 0, 0.4774], ["Zn", "2a", 0.2223, 0, 0.5418], ["Sn", "2a", 0.2787, 0, 0.9189], ["Sn", "2a", 0.7653, 0, 0.4418], ["Sn", "2a", 0.6946, 0, 0.0211]], "relaxed_in": "r²SCAN", "starting_structure": "a calculated one from the Alexandria database"}, "values": {"unscreened_plasma_energy_of_free_electrons_eV": 1.96, "least_unscreened_plasma_energy_over_polarisations_eV": 1.46, "polarisation_of_plasmon_and_onset": "in the direction in which the crystal conducts best", "lowest_plasmon_eV": 11.48, "interband_onset_eV": null, "reflectance_percent": {"450 nm": 47, "550 nm": 48, "633 nm": 45, "650 nm": 45}, "permittivity_at_633_nm": {"ε1": 8.9, "ε2": 18}, "interband_ε2": {"0.5 eV": 9.7, "0.75 eV": 9.9, "1 eV": 25, "1.25 eV": 25, "1.5 eV": 15, "2 eV": 18, "3 eV": 15, "5 eV": 5.9}, "colour_CIELAB": {"L*": 74, "a*": -1, "b*": 0, "C*": 1}, "sunlight_absorbed_by_an_opaque_piece_percent": 52, "daylight_through_a_10_nm_film_percent": 23, "width_of_hyperbolic_range_eV": 0.0, "absorption_of_a_small_sphere_in_water_um2_per_um3": {"400 to 700 nm": 12, "700 to 1350 nm": 5.4}, "mean_interband_ε2_from_800_to_2500_nm": 18}, "ground_state": {"method": "r²SCAN", "program": "dft", "energy_above_hull_meV_per_atom": 50, "magnetic_order": "none"}, "notes_on_the_results": {"notes": ["The free electrons' plasma energy is 1.96 eV (2.2 along b, 2.1 at 20° from a and 1.5 at 59° from c). The plasmon is given for light polarised in the direction in which the crystal conducts best. That polarisation's ε₁ first rises through zero at 0.41 eV, but with an ε₂ of 12 that is too damped to count as a plasmon. The lowest zero that is sharp, or has little loss, is the plasmon at 11.48 eV.", "Up to 8 eV, the mean ε₂ of the transitions between bands has local peaks of 30 at 1.1 eV and 20 at 2.2 eV. For light polarised in the direction in which the crystal conducts best, the ε₂ of the transitions between bands is already over 1 at 0.3 eV, the lowest energy that is looked at, so no onset is given. A clear window, in which it stays under 1 just above the plasmon, is looked for only where the plasmon lies under 5 eV.", "At 633 nm, by axis, ε is 6.5 + 9.5i at 53° from a, 7.4 + 23i at 14° from c and 13 + 21i along b. Depending on the polarisation, the reflectance runs from 33 to 53%, a contrast of 20 points.", "The absorption of a small sphere of it in water has no strong, clear peak between 0.5 and 5 eV, but rises to 91 μm² per μm³ by 5 eV. The sphere's plasmon needs ε₁ near −3.5 and a small ε₂.", "From 2.72 eV to 5.20 eV, ε₁ is negative for one polarisation and positive for another, and that is the widest of several such stretches. But to count as hyperbolic it has to be larger in size than ε₂ in both, and no such range is 0.05 eV wide. Within that stretch it comes nearest at 3.60 eV, where ε is −7.3 + 14i along c and 4.1 + 8.9i perpendicular to the bc plane.", "The remaining notes are on the crystal's structure and ground state.", "The crystal's relaxation moved far from the starting structure."]}, "run_times": {"this_property": ["r²SCAN single point with independent-particle optics (6 atoms, 360 k-points, 98 bands, k·p interpolation between the k-points): 2.8 min on 4 vCPUs (Intel Xeon)."]}}